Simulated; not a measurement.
{"formula": "Tl4Ni7(PO4)6", "space_group": "Cm", "property": "Bader charges", "method": {"name": "r²SCAN+U (U = 2.4 eV on Ni), with Bader's analysis of the density", "program": "our DFT code", "known_error": "In our tests on over 100 crystals, our DFT code's and VASP's mean charges of an element differed by 0.01 e in the median, and by about 0.3 e at most, in perchlorates, where our DFT code's match a calculation with all the electrons."}, "notes": ["Sites are numbered by element in the order of the structure's list, and are given only where an element's atoms differ by 0.05 e or more.", "A Bader charge is not an oxidation state: in a salt it's usually smaller, and in an alloy it also counts how the atoms share the space.", "Our own script averages the atoms' charges, and gives any maximum of the density on a bond between two like atoms of a non-metal or metalloid to those atoms.", "The values leave out spin–orbit coupling.", "The remaining notes are on the crystal's structure and ground state.", "In our tests on oxides of divalent Mn or Ni, the gap in r²SCAN with a U was mostly too narrow, by up to 1.8 eV.", "With spin–orbit coupling a gap in r²SCAN+U is usually too narrow, so it needn't be nearer the real one than the gap without.", "r²SCAN+U can choose the wrong magnetic order, or give one to a crystal that really has none."], "caution": "The crystal's structure or ground state is in some doubt; see the notes after the results.", "structure": {"cell": {"a": 10.744, "b": 14.313, "c": 6.699, "beta": 103.48}, "sites": [["Tl", "2a", 0, 0, 0], ["Tl", "2a", 0.3855, 0, 0.0252], ["Tl", "4b", 0.1794, 0.3856, 0.9708], ["Ni", "2a", 0.3015, 0, 0.5042], ["Ni", "4b", 0.1275, 0.1897, 0.6783], ["Ni", "4b", 0.298, 0.3797, 0.4945], ["Ni", "4b", 0.4666, 0.1965, 0.3186], ["P", "2a", 0.6009, 0, 0.4962], ["P", "2a", 0.9956, 0, 0.4927], ["P", "4b", 0.209, 0.1924, 0.23], ["P", "4b", 0.3841, 0.2004, 0.7706], ["O", "2a", 0.1105, 0, 0.4008], ["O", "2a", 0.4946, 0, 0.6082], ["O", "2a", 0.7382, 0, 0.6413], ["O", "2a", 0.8646, 0, 0.3329], ["O", "4b", 0.1015, 0.4094, 0.3664], ["O", "4b", 0.1068, 0.2032, 0.357], ["O", "4b", 0.1494, 0.1831, 0.0022], ["O", "4b", 0.2875, 0.2841, 0.7182], ["O", "4b", 0.295, 0.1141, 0.7026], ["O", "4b", 0.3024, 0.2797, 0.2778], ["O", "4b", 0.3039, 0.1102, 0.3018], ["O", "4b", 0.4469, 0.1924, 0.9975], ["O", "4b", 0.4868, 0.21, 0.6428], ["O", "4b", 0.4905, 0.4109, 0.6248]], "relaxed_in": "r²SCAN+U (U = 2.4 eV on Ni)", "starting_structure": "a measured one from the Crystallography Open Database"}, "values": {"mean_charges_e": {"Tl": 0.81, "Ni": 1.41, "P": 3.85, "O": -1.51}, "charges_of_unlike_sites_e": {"Ni1": 1.44, "Ni2": 1.41, "Ni3": 1.38, "Ni4": 1.42, "O1": -1.53, "O2": -1.53, "O3": -1.51, "O4": -1.52, "O5": -1.51, "O6": -1.5, "O7": -1.54, "O8": -1.49, "O9": -1.5, "O10": -1.48, "O11": -1.5, "O12": -1.53, "O13": -1.5, "O14": -1.5}, "mean_basin_volumes_Å3": {"Tl": 25.7, "Ni": 9.1, "P": 2.8, "O": 13.2}}, "ground_state": {"method": "r²SCAN+U", "program": "our DFT code", "energy_above_hull_meV_per_atom": 5, "magnetic_order": "antiferromagnetic"}, "notes_on_the_results": {"notes": ["The remaining notes are on the crystal's structure and ground state.", "The ground state's band edges weren't searched for again with spin–orbit coupling, so its gap with that may be too wide."]}, "run_times": {"this_property": ["Our DFT code, r²SCAN+U single point with Bader charges (82 atoms, 48 k-points, spin-polarised): 5.9 min on 32 vCPUs (AMD EPYC)."]}}